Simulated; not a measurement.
{"series": "Capture at the (+3/+2) level of N_O in α-Al₂O₃, alone and with a neighbouring defect", "what_changes": "the neighbour", "about": "These values are gathered from the members' own records, and the series may have further members that aren't given here. A pair of members is compared in the methods that have both. The methods disagree on it if two put it in opposite orders, each by more than any stated margin, and it's otherwise too close to tell if one is within that margin. Signs are counted likewise. A percentage is null where the mean size is within the margin. Agreement between methods doesn't show that they're right.", "quantities": [{"quantity": "the level above the valence band, in eV", "methods_and_checks": ["DFT, in supercells of 120 to 224 sites, with the screened hybrid HSE06, r²SCAN with 1/ε∞ of exact exchange (DD-r²SCAN), the middle-range hybrid HISS and plain r²SCAN. Each has its own band edges and its own curves, along the line between the two charges' minima. A small v is a vacancy. HSE06's levels passed their lab check, missing 55 measured ones, mostly in Si, Ge and GaN, by 0.13 eV on average (10% of the gap), while HISS's and r²SCAN's failed it. HSE06's differences within a host missed by 0.14 eV, nearly their own mean size, its only three in oxides were about 0.4 eV too shallow, and no gate oxide or silicon nitride was checked."], "members": [{"member": "N_O", "note": "Its own record has further notes. In N_O(+3), N has left its site. It's outside the gap in r²SCAN.", "HSE06": 0.99, "DD-r²SCAN": 1.81, "HISS": 1.54, "r²SCAN": -0.06}, {"member": "N_O–v_Al", "note": "+3 is never the stable charge. Its own record has further notes. The search for starts, in HSE06 or r²SCAN, met a state well under its own lowest N_O–v_Al(+3), at this charge or another, in which the host had rearranged further or another defect had formed. That state wasn't taken as a start. The search for starts, in HSE06 or r²SCAN, met a state well under its own lowest N_O–v_Al(+2), at this charge or another, in which the host had rearranged further or another defect had formed. That state wasn't taken as a start.", "HSE06": 0.81, "DD-r²SCAN": 1.87, "HISS": 1.31}, {"member": "C_Al–N_O", "note": "+3 is never the stable charge. +2 is never the stable charge. Its own record has further notes.", "HSE06": 1.34, "DD-r²SCAN": 2.41, "HISS": 1.94, "r²SCAN": 0.47}, {"member": "C_O–N_O", "note": "Its own record has further notes. In C_O–N_O(+3), C has left its site. In C_O–N_O(+2), C has left its site.", "DD-r²SCAN": 3.65, "HISS": 3.27}, {"member": "N_O–N_O", "note": "Its own record has further notes. In N_O–N_O(+3), N has left its site. The search for starts, in HSE06 or r²SCAN, met a state well under its own lowest N_O–N_O(+3), at this charge or another, in which the host had rearranged further or another defect had formed. That state wasn't taken as a start.", "HSE06": 0.96, "DD-r²SCAN": 1.86, "HISS": 1.5}, {"member": "F_O–N_O", "note": "Its own record has further notes. It's outside the gap in r²SCAN. The search for starts, in HSE06 or r²SCAN, met a state well under its own lowest F_O–N_O(+3), at this charge or another, in which the host had rearranged further or another defect had formed. That state wasn't taken as a start.", "HSE06": 0.74, "DD-r²SCAN": 1.85, "HISS": 1.37, "r²SCAN": -0.05}, {"member": "N_O–Si_Al", "note": "Its own record has further notes. It's outside the gap in r²SCAN.", "HSE06": 0.68, "DD-r²SCAN": 1.79, "HISS": 1.32, "r²SCAN": -0.11}, {"member": "Ca_Al–N_O", "note": "+2 is never the stable charge. Its own record has further notes. In Ca_Al–N_O(+3), N has left its site. In Ca_Al–N_O(+2), N has left its site. Its +3 is a form that was reached from a neighbouring charge, 2.05 eV (25% of the gap) under the search's, and other members may have such a form uncounted. The search for starts, in HSE06 or r²SCAN, met a state well under its own lowest Ca_Al–N_O(+3), at this charge or another, in which the host had rearranged further or another defect had formed. That state wasn't taken as a start."}, {"member": "N_O–Cu_i", "note": "Its own record has further notes.", "HSE06": 0.65, "DD-r²SCAN": 1.71, "HISS": 1.18, "r²SCAN": 0.03}, {"member": "Ga_Al–N_O", "note": "Its own record has further notes. In Ga_Al–N_O(+3), N has left its site. It's outside the gap in r²SCAN.", "HSE06": 0.99, "DD-r²SCAN": 1.79, "HISS": 1.53, "r²SCAN": -0.05}, {"member": "Ge_Al–N_O", "note": "+3 is never the stable charge. Its own record has further notes. It's outside the gap in r²SCAN.", "HSE06": 0.51, "DD-r²SCAN": 1.6, "HISS": 1.12}, {"member": "N_O–Y_Al", "note": "+2 is never the stable charge. Its own record has further notes. In N_O–Y_Al(+3), N has left its site. The search for starts, in HSE06 or r²SCAN, met a state well under its own lowest N_O–Y_Al(+3), at this charge or another, in which the host had rearranged further or another defect had formed. That state wasn't taken as a start.", "HSE06": 1.16, "DD-r²SCAN": 1.94, "HISS": 1.67, "r²SCAN": 0.16}, {"member": "N_O–Zr_Al", "note": "+3 is never the stable charge. Its own record has further notes. It's outside the gap in r²SCAN.", "HSE06": 0.47, "DD-r²SCAN": 1.54, "HISS": 1.05}, {"member": "Hf_Al–N_O", "note": "+3 is never the stable charge. Its own record has further notes. It's outside the gap in r²SCAN.", "HSE06": 0.42, "DD-r²SCAN": 1.49, "HISS": 1.01, "r²SCAN": -0.34}]}, {"quantity": "the mean of the two charges' relaxation energies, in eV", "methods_and_checks": ["DFT, in supercells of 120 to 224 sites, with the screened hybrid HSE06, r²SCAN with 1/ε∞ of exact exchange (DD-r²SCAN), the middle-range hybrid HISS and plain r²SCAN. Each has its own band edges and its own curves, along the line between the two charges' minima. A small v is a vacancy. These missed their lab check: 20 in HSE06, mostly in GaN, were too large by 0.17 eV on average (53% of their mean), as an offset and not a factor, though changes within a host were good to 28%."], "members": [{"member": "N_O", "note": "Its own record has further notes. In N_O(+3), N has left its site. r²SCAN's rests on an extended curve.", "HSE06": 3.81, "DD-r²SCAN": 4.24, "HISS": 4.36, "r²SCAN": 3.29}, {"member": "N_O–v_Al", "note": "+3 is never the stable charge. Its own record has further notes.", "HSE06": 1.42, "DD-r²SCAN": 1.68, "HISS": 1.68}, {"member": "C_Al–N_O", "note": "+3 is never the stable charge. +2 is never the stable charge. Its own record has further notes. r²SCAN's rests on an extended curve.", "HSE06": 2.1, "DD-r²SCAN": 2.35, "HISS": 2.34, "r²SCAN": 1.89}, {"member": "C_O–N_O", "note": "Its own record has further notes. In C_O–N_O(+3), C has left its site. In C_O–N_O(+2), C has left its site.", "HSE06": 1.68, "DD-r²SCAN": 1.8, "HISS": 1.81}, {"member": "N_O–N_O", "note": "Its own record has further notes. In N_O–N_O(+3), N has left its site. r²SCAN's rests on an extended curve.", "HSE06": 1.65, "DD-r²SCAN": 1.84, "HISS": 1.85, "r²SCAN": 1.42}, {"member": "F_O–N_O", "note": "Its own record has further notes. r²SCAN's rests on an extended curve.", "HSE06": 1.71, "DD-r²SCAN": 1.9, "HISS": 1.89, "r²SCAN": 1.62}, {"member": "N_O–Si_Al", "note": "Its own record has further notes. r²SCAN's rests on an extended curve.", "HSE06": 1.66, "DD-r²SCAN": 1.86, "HISS": 1.86, "r²SCAN": 1.53}, {"member": "Ca_Al–N_O", "note": "+2 is never the stable charge. Its own record has further notes. In Ca_Al–N_O(+3), N has left its site. In Ca_Al–N_O(+2), N has left its site. Its +3 is a form that was reached from a neighbouring charge, 2.05 eV (25% of the gap) under the search's, and other members may have such a form uncounted. HSE06's and r²SCAN's rest on an extended curve."}, {"member": "N_O–Cu_i", "note": "Its own record has further notes. r²SCAN's rests on an extended curve.", "HSE06": 1.23, "DD-r²SCAN": 1.3, "HISS": 1.32, "r²SCAN": 1.14}, {"member": "Ga_Al–N_O", "note": "Its own record has further notes. In Ga_Al–N_O(+3), N has left its site. r²SCAN's rests on an extended curve.", "HSE06": 3.73, "DD-r²SCAN": 4.16, "HISS": 4.26, "r²SCAN": 3.23}, {"member": "Ge_Al–N_O", "note": "+3 is never the stable charge. Its own record has further notes. HSE06's and r²SCAN's rest on an extended curve.", "HSE06": 1.63, "DD-r²SCAN": 1.81, "HISS": 1.8, "r²SCAN": 1.46}, {"member": "N_O–Y_Al", "note": "+2 is never the stable charge. Its own record has further notes. In N_O–Y_Al(+3), N has left its site. r²SCAN's rests on an extended curve.", "HSE06": 3.73, "DD-r²SCAN": 4.18, "HISS": 4.26, "r²SCAN": 3.24}, {"member": "N_O–Zr_Al", "note": "+3 is never the stable charge. Its own record has further notes. r²SCAN's rests on an extended curve.", "HSE06": 1.56, "DD-r²SCAN": 1.77, "HISS": 1.77}, {"member": "Hf_Al–N_O", "note": "+3 is never the stable charge. Its own record has further notes. r²SCAN's rests on an extended curve.", "HSE06": 1.54, "DD-r²SCAN": 1.77, "HISS": 1.77, "r²SCAN": 1.36}]}, {"quantity": "the classical barrier to capturing an electron, in eV, where the level is in the gap and the curves give one under 2.5", "methods_and_checks": ["DFT, in supercells of 120 to 224 sites, with the screened hybrid HSE06, r²SCAN with 1/ε∞ of exact exchange (DD-r²SCAN), the middle-range hybrid HISS and plain r²SCAN. Each has its own band edges and its own curves, along the line between the two charges' minima. A small v is a vacancy. These missed their lab check: half of 16 in HSE06 were 0.12 to 2.3 eV where the measured activation energy is under 0.09, so a high one doesn't show that the real capture is slow."], "members": [{"member": "N_O", "note": "Its own record has further notes. In N_O(+3), N has left its site. HSE06's, DD-r²SCAN's and HISS's rest on an extended curve."}, {"member": "N_O–v_Al", "note": "+3 is never the stable charge. Its own record has further notes. HSE06's is over 2.5."}, {"member": "C_Al–N_O", "note": "+3 is never the stable charge. +2 is never the stable charge. Its own record has further notes. HSE06's is over 2.5."}, {"member": "C_O–N_O", "note": "Its own record has further notes. In C_O–N_O(+3), C has left its site. In C_O–N_O(+2), C has left its site."}, {"member": "N_O–N_O", "note": "Its own record has further notes. In N_O–N_O(+3), N has left its site. HSE06's is over 2.5."}, {"member": "F_O–N_O", "note": "Its own record has further notes. HSE06's is over 2.5."}, {"member": "N_O–Si_Al", "note": "Its own record has further notes. HSE06's is over 2.5."}, {"member": "Ca_Al–N_O", "note": "+2 is never the stable charge. Its own record has further notes. In Ca_Al–N_O(+3), N has left its site. In Ca_Al–N_O(+2), N has left its site. Its +3 is a form that was reached from a neighbouring charge, 2.05 eV (25% of the gap) under the search's, and other members may have such a form uncounted. HSE06's is over 2.5."}, {"member": "N_O–Cu_i", "note": "Its own record has further notes. HSE06's is over 2.5."}, {"member": "Ga_Al–N_O", "note": "Its own record has further notes. In Ga_Al–N_O(+3), N has left its site. HSE06's is 0.4 to 1.4, by where the extension begins. In HSE06 the range of the electron's barrier includes an extension from a point at which two orbitals seem to mix, which tends to be too high."}, {"member": "Ge_Al–N_O", "note": "+3 is never the stable charge. Its own record has further notes. HSE06's is over 2.5."}, {"member": "N_O–Y_Al", "note": "+2 is never the stable charge. Its own record has further notes. In N_O–Y_Al(+3), N has left its site. HSE06's is 0.3 to 1.0, by where the extension begins."}, {"member": "N_O–Zr_Al", "note": "+3 is never the stable charge. Its own record has further notes. HSE06's is over 2.5."}, {"member": "Hf_Al–N_O", "note": "+3 is never the stable charge. Its own record has further notes. HSE06's is over 2.5."}]}, {"quantity": "the classical barrier to capturing a hole, in eV, where the level is in the gap and the curves give one under 2.5", "methods_and_checks": ["DFT, in supercells of 120 to 224 sites, with the screened hybrid HSE06, r²SCAN with 1/ε∞ of exact exchange (DD-r²SCAN), the middle-range hybrid HISS and plain r²SCAN. Each has its own band edges and its own curves, along the line between the two charges' minima. A small v is a vacancy. These missed their lab check: half of 16 in HSE06 were 0.12 to 2.3 eV where the measured activation energy is under 0.09, so a high one doesn't show that the real capture is slow."], "members": [{"member": "N_O", "note": "Its own record has further notes. In N_O(+3), N has left its site."}, {"member": "N_O–v_Al", "note": "+3 is never the stable charge. Its own record has further notes. DD-r²SCAN's rests on an extended curve.", "HSE06": 0.07, "DD-r²SCAN": 0.01, "HISS": 0.02}, {"member": "C_Al–N_O", "note": "+3 is never the stable charge. +2 is never the stable charge. Its own record has further notes. In DD-r²SCAN the carrier moves to other atoms on the way to the valence band, and the curves follow it.", "DD-r²SCAN": 0.02, "HISS": 0.03}, {"member": "C_O–N_O", "note": "Its own record has further notes. In C_O–N_O(+3), C has left its site. In C_O–N_O(+2), C has left its site."}, {"member": "N_O–N_O", "note": "Its own record has further notes. In N_O–N_O(+3), N has left its site.", "HSE06": 0.06, "DD-r²SCAN": 0.0, "HISS": 0.01}, {"member": "F_O–N_O", "note": "Its own record has further notes.", "DD-r²SCAN": 0.0, "HISS": 0.04}, {"member": "N_O–Si_Al", "note": "Its own record has further notes.", "DD-r²SCAN": 0.0, "HISS": 0.04}, {"member": "Ca_Al–N_O", "note": "+2 is never the stable charge. Its own record has further notes. In Ca_Al–N_O(+3), N has left its site. In Ca_Al–N_O(+2), N has left its site. Its +3 is a form that was reached from a neighbouring charge, 2.05 eV (25% of the gap) under the search's, and other members may have such a form uncounted. r²SCAN's rests on an extended curve.", "DD-r²SCAN": 0.0}, {"member": "N_O–Cu_i", "note": "Its own record has further notes.", "HSE06": 0.07, "DD-r²SCAN": 0.04, "HISS": 0.0}, {"member": "Ga_Al–N_O", "note": "Its own record has further notes. In Ga_Al–N_O(+3), N has left its site."}, {"member": "Ge_Al–N_O", "note": "+3 is never the stable charge. Its own record has further notes.", "DD-r²SCAN": 0.0, "HISS": 0.07}, {"member": "N_O–Y_Al", "note": "+2 is never the stable charge. Its own record has further notes. In N_O–Y_Al(+3), N has left its site."}, {"member": "N_O–Zr_Al", "note": "+3 is never the stable charge. Its own record has further notes.", "DD-r²SCAN": 0.0, "HISS": 0.07}, {"member": "Hf_Al–N_O", "note": "+3 is never the stable charge. Its own record has further notes.", "DD-r²SCAN": 0.01}]}]}